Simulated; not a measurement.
{"formula": "YZnInTe3", "space_group": "Cmcm", "property": "relaxed structure and formation energy", "method": {"name": "r²SCAN+rVV10", "program": "dft"}, "notes": ["A learned potential took the relaxation's first steps, and DFT finished it. No distortion of lower symmetry was looked for, except any that an order of spins or orbitals brings, so the crystal may be unstable against one.", "The values with spin–orbit coupling rest on a further run, with no atom moved. All the others leave it out.", "The hull is built from a list of measured and predicted phases of these elements, in the same method. Most of those were relaxed by a learned potential and then loosely by DFT, which in a few left the potential's cell as it was.", "In our tests the cohesive energies of 22 transition metals missed by 0.4 eV per atom on average, and a compound carries its elements' errors in proportion.", "A label such as Te1 counts that element's sites, in the structure's order.", "Our list of phases has no other structure of this formula, so none was compared.", "Without spin–orbit coupling, a narrow gap in r²SCAN+rVV10 of a compound of Sb, Te, Hg or Tl can be too wide as well as too narrow."], "structure": {"cell": {"a": 4.311, "b": 14.998, "c": 11.442}, "sites": [["Y", "4a", 0, 0, 0], ["Zn", "4c", 0, 0.4653, 0.25], ["In", "4c", 0, 0.7565, 0.25], ["Te", "4c", 0, 0.0761, 0.25], ["Te", "8f", 0, 0.3619, 0.0628]], "relaxed_in": "r²SCAN+rVV10", "before_relaxation": {"source": "a calculated one from the Open Quantum Materials Database", "space_group": "Cmcm", "cell": {"a": 4.329, "b": 15.336, "c": 11.526}, "sites": [["Y", "4a", 0, 0, 0], ["Zn", "4c", 0, 0.4651, 0.25], ["In", "4c", 0, 0.757, 0.25], ["Te", "4c", 0, 0.0753, 0.25], ["Te", "8f", 0, 0.3633, 0.0618]]}}, "values": {"formation_energy_eV_per_atom": -0.917, "energy_above_hull_meV_per_atom": 37, "cohesive_energy_eV_per_atom": 3.61, "band_gap_eV": 1.14, "gap_is_direct": false, "least_direct_gap_eV": 1.28, "density_g_per_cm3": 5.85, "volume_Å3_per_atom": 30.83, "magnetic_order": "none", "formation_energy_with_spin_orbit_eV_per_atom": -0.907, "band_gap_with_spin_orbit_eV": 1.06, "least_direct_gap_with_spin_orbit_eV": 1.2, "dimensions_of_bonding": 3, "is_polar": false, "nearest_neighbours_Å": {"Zn–Te": 2.64, "Y–Te": 3.07, "In–Te": 3.43}, "neighbours": {"Y": "6 Te (4 at 3.07 and 2 at 3.08 Å) and 4 Zn at 3.62 Å [YTe₆ octahedron]", "Zn": "4 Te (2 at 2.64 and 2 at 2.72 Å) and 4 Y at 3.62 Å [ZnTe₄ tetrahedron, angles 105 to 111°]", "In": "8 Te (4 at 3.43, 2 at 3.46 and 2 at 4.00 Å) and 2 Zn at 3.80 Å [1 more Te at 4.79 Å]", "Te1": "2 Zn at 2.72 Å (105° apart), 2 Y at 3.08 Å and 2 In at 3.46 Å", "Te2": "1 Zn at 2.64 Å, 2 Y at 3.07 Å and 3 In (2 at 3.43 and 1 at 4.00 Å)"}, "lowest_mixture_of_other_formulas": [{"formula": "Y2Te3", "space_group": "Fddd", "share_of_atoms": 0.417, "formation_energy_eV_per_atom": -1.685, "structure_is_from": "the Materials Project"}, {"formula": "ZnTe", "space_group": "F-43m", "share_of_atoms": 0.333, "formation_energy_eV_per_atom": -0.534, "structure_is_from": "the Materials Project"}, {"formula": "In4Te3", "space_group": "Pnnm", "share_of_atoms": 0.194, "formation_energy_eV_per_atom": -0.377, "structure_is_from": "the Materials Project"}, {"formula": "In", "share_of_atoms": 0.056}], "energy_above_that_mixture_meV_per_atom": 37}, "notes_on_the_results": {"notes": ["Through its 6 Te, Y shares edges with 2 Y, 4 Zn and 6 In, and corners with 2 Y (Y–Te–Y 136°) and 4 In. Through its 4 Te, Zn shares edges with 4 Y and 3 In, and corners with 2 Zn (Zn–Te–Zn 105°) and 4 In. Through its 8 Te, In shares faces with 2 In, edges with 6 Y, 3 Zn and 4 In, and corners with 4 Y and 4 Zn.", "The formation energy is relative to hcp Y (ferromagnetic in r²SCAN+rVV10, unlike the real metal; the moments lower that metal by about 40 meV per Y atom), hcp Zn, fcc In and trigonal Te.", "No moments survive from a start with parallel spins.", "The band gap is indirect, from a point near k = (0, 0.58, 0) to the zone-boundary point k = (0.5, 0.5, 0). The least direct gap lies at a point near k = (0, 0.61, 0). Here k is in the reciprocal axes of the conventional cell."], "on_the_method": {"known_error": "On compounds with a large volume per atom in our tests, it missed measured formation enthalpies by 0.06 eV per atom and volumes by 1.7% on average. Its competing phases and elements may have used any of our builds. Put on one zero, their energies agreed within 0.13 meV per atom in nine of ten, but about one magnetic run in fifty ended in another state."}}, "run_times": {"relaxation_and_ground_state": ["The learned potential PET-MAD, first guess at the structure, which DFT may not use (12 atoms): 10 s on 4 vCPUs (AMD EPYC).", "r²SCAN+rVV10 single point, 2 runs (12 atoms, 24 k-points): 10 s and 18 s (spin-polarised) on 4 vCPUs (AMD EPYC).", "r²SCAN+rVV10 relaxation (12 atoms, 24 k-points, 7 steps): 28 s on 4 vCPUs (AMD EPYC).", "r²SCAN+rVV10 relaxation (12 atoms, 120 k-points, 4 steps): 12 s on 16 vCPUs (AMD EPYC).", "r²SCAN+rVV10 single point with band energies (12 atoms, 24 k-points, bands at 57 k-points): 9 s on 16 vCPUs (AMD EPYC).", "r²SCAN+rVV10 single point with band energies, 2 runs (12 atoms, 24 k-points): 11 s (bands at 8 k-points) and 35 s (bands at 19 k-points) on 4 vCPUs (AMD EPYC).", "r²SCAN+rVV10+SOC single point with band energies (12 atoms, 24 k-points, bands at 11 k-points): 15 s on 16 vCPUs (AMD EPYC).", "Together these used 17 vCPU-minutes."]}}